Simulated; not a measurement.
{"material": "amorphous SiO₂/largely crystalline HfO₂ with an oxide layer of 50% Cs and 50% Nb", "family": "dipole layers between amorphous silica and largely crystalline hafnia", "design": {"dopant": "Cs", "codopant": "Nb", "share": 50}, "added_cations_1e14_per_cm2": {"Cs": 3.63, "Nb": 3.63}, "method": "Learned potentials made this structure. NEP89 quenched the two films, and PET-MAD relaxed them, and then, with every mass set to 25 u, melted the middle of the stack at 5000 K, held it at 3200 K for 4.5 ps, cooled it to 1400 K in 9 ps and then to 100 K, and relaxed it. r²SCAN at 500 eV (PAW, Γ point, dipole correction) then relaxed it for up to 12 steps, towards 0.12 eV/Å. Atoms tagged 0 stayed where the potentials put them, and those tagged 2 moved as one body. The undoped stacks' and crystalline oxides' values were calculated beforehand in the DFT code, with the same PAW files. A threshold shift is the vacuum step of a blank, which is the same stack with a layer of HfO₂, less this stack's.", "check_against_measurements": "This method missed its check: for six elements, differences between mean shifts were 0.32 V off, where 0.25 was allowed and predicting no change gives 0.44. That supports a large change's direction, and not its size. The other quantities are unchecked. No measured shift was compared for Cs. No measured shift was compared for Nb.", "limits": "There is no silicon channel, gate metal or fixed charge, and the layer was put at the interface by hand. The potentials have no explicit long-range electrostatics. PET-MAD's energies favour large dipoles more than r²SCAN's do, so it probably exaggerates differences between layers. The slab's free faces can set its gap. The melt's height is fixed by an assumed volume for each oxide, which the added thickness mostly repeats.", "note": "This is one small glass. Its step scatters from glass to glass by 0.6 to 1.2 V, depending on the layer, so only the mean of many is a prediction. A state's shares are as the DFT code divides it among the atoms, and another division would give other shares.", "zero_of_the_shifts": "The blank only adds HfO₂ to HfO₂, which should shift nothing, yet its vacuum step lies 0.26 ± 0.05 V from that of the stack with no layer, for an unknown cause. So the zero of these shifts is unsure by about that much, and those from the blank were mostly more negative than the measured ones.", "threshold_shift_of_all_cells_V": {"mean": -1.12, "standard_error": 0.103, "cells": 126, "mean_from_the_stack_with_no_layer": -0.86}, "r2SCAN": {"vacuum_step_hafnia_less_silica_eV": 0.082, "slab_gap_eV": 3.535, "highest_filled_state_shares": {"O": 0.96, "Si": 0.0, "Hf": 0.03, "Nb": 0.01, "Cs": 0.0}, "lowest_empty_state_shares": {"O": 0.35, "Si": 0.0, "Hf": 0.08, "Nb": 0.56, "Cs": 0.01}, "threshold_shift_V": -1.575, "largest_force_left_eV_per_angstrom": 0.113, "dopants": {"Cs": {"effective_coordination_number": 6.32, "oxygen_bond_angstrom": 3.081, "share_of_its_oxygens_on_Si": 0.4, "share_of_its_oxygens_on_Hf": 0.6}, "Nb": {"effective_coordination_number": 4.51, "oxygen_bond_angstrom": 1.929, "share_of_its_oxygens_on_Si": 0.0, "share_of_its_oxygens_on_Hf": 0.95}}, "Si_O_Si_bridges": 47, "oxygens_on_one_Si": 2, "O_O_bonds": 0}, "HSE06_on_that_structure": {"vacuum_step_hafnia_less_silica_eV": -0.001, "slab_gap_eV": 4.664}, "structure_from_the_learned_potentials": {"cell_angstrom": [10.5, 10.5, 30.0], "elements": "O Si Si O O Si Si O O Si O O Si O O O O O Si O O O O O O O O O Si O O Si O O O Si Si O O O Si O O O Si O O Si O O Si Si Si O Si O O O O Si O O Si Si Si O Si Si O O O O Hf Hf O Hf Hf O O O Hf Hf O O O O O O O O O O Hf O O O Hf Hf Hf O O O O O O Hf O Hf O O O O O O O O O Hf Hf Hf O O O Hf O O O Hf O O Hf Hf Hf O O Hf O O Hf O O Hf O Hf O O O O O Nb O O Cs O Nb Cs O Nb O O Nb O Cs Cs", "tags": "10001011111010010011000010101010111011110000100001011100011010100010011012111211221212221212222112122111222112121122222121111112121121222211112211111111111111111111", "positions_angstrom": [[10.242, 0.063, 9.946], [2.773, 7.508, 6.038], [5.548, 6.995, 6.842], [3.584, 1.217, 7.783], [2.498, 2.123, 9.94], [3.217, 6.475, 8.549], [10.346, 4.993, 10.525], [2.636, 2.831, 12.406], [3.902, 10.378, 10.129], [4.322, 10.006, 11.669], [8.263, 2.525, 9.174], [2.497, 7.604, 7.638], [2.098, 1.38, 12.985], [8.548, 8.969, 5.88], [0.393, 4.509, 6.617], [10.258, 8.921, 12.04], [6.854, 7.806, 7.354], [10.115, 5.268, 8.98], [3.776, 1.291, 9.36], [4.337, 8.416, 11.847], [9.142, 8.653, 8.451], [6.147, 5.694, 6.081], [2.276, 0.732, 5.651], [8.913, 0.657, 7.418], [1.295, 4.353, 10.812], [10.33, 0.14, 5.273], [0.683, 0.917, 12.273], [8.212, 4.478, 7.324], [10.079, 10.466, 11.566], [4.796, 1.503, 5.501], [9.163, 4.058, 11.127], [2.027, 4.667, 6.571], [3.107, 6.777, 10.118], [8.565, 0.211, 12.083], [5.139, 2.117, 9.722], [0.05, 9.358, 8.871], [5.3, 3.733, 9.518], [3.253, 0.26, 12.665], [5.849, 0.028, 11.982], [1.909, 7.634, 12.191], [6.69, 4.342, 6.782], [7.545, 0.778, 5.157], [4.416, 7.71, 5.886], [2.776, 3.269, 6.161], [7.189, 0.649, 11.331], [5.593, 3.934, 7.924], [2.401, 5.958, 5.603], [9.656, 5.201, 7.433], [9.346, 6.672, 6.822], [7.239, 2.255, 11.585], [8.824, 0.057, 5.886], [2.632, 3.45, 10.877], [0.61, 7.782, 11.272], [0.861, 8.265, 9.754], [1.202, 10.078, 5.978], [2.55, 5.073, 8.059], [4.798, 6.534, 8.203], [10.258, 6.401, 11.318], [3.95, 4.236, 10.289], [6.364, 1.635, 5.914], [6.626, 4.339, 10.243], [6.475, 1.238, 7.496], [7.852, 3.319, 10.538], [3.366, 1.736, 6.268], [7.773, 1.135, 8.48], [0.888, 9.844, 7.569], [3.406, 7.053, 11.723], [8.456, 7.984, 7.146], [6.737, 3.186, 5.669], [3.783, 5.854, 12.636], [7.339, 0.219, 9.759], [1.851, 8.677, 5.385], [4.613, 3.324, 20.692], [4.67, 2.195, 24.417], [1.308, 7.358, 16.867], [6.378, 0.758, 19.533], [1.378, 3.194, 20.747], [2.918, 1.046, 24.841], [7.876, 9.791, 19.155], [4.792, 9.992, 19.24], [2.916, 10.112, 23.314], [6.422, 10.111, 23.312], [1.703, 3.503, 18.802], [4.669, 3.448, 22.835], [6.367, 7.378, 20.811], [6.421, 8.738, 24.782], [9.92, 8.737, 24.793], [8.18, 8.7, 22.83], [2.534, 0.986, 17.495], [2.917, 6.299, 24.842], [6.4, 9.909, 21.212], [4.669, 0.723, 23.026], [9.917, 4.857, 23.318], [8.169, 5.976, 23.022], [6.42, 1.046, 24.84], [2.901, 9.811, 21.201], [8.243, 5.741, 17.197], [4.669, 7.445, 24.414], [1.675, 5.15, 17.783], [1.161, 8.699, 22.83], [8.172, 3.45, 22.833], [10.308, 9.515, 17.978], [1.814, 3.944, 16.146], [6.457, 2.198, 20.945], [1.168, 0.726, 23.025], [2.916, 4.859, 23.32], [4.668, 5.973, 23.027], [10.249, 7.552, 18.23], [8.164, 6.888, 19.063], [6.421, 3.487, 24.788], [4.807, 4.698, 19.212], [8.171, 0.726, 23.022], [8.538, 1.909, 19.455], [9.006, 7.383, 16.5], [1.168, 3.448, 22.838], [2.915, 8.738, 24.782], [6.419, 6.298, 24.841], [8.171, 2.193, 24.416], [6.419, 4.86, 23.317], [8.06, 3.515, 20.721], [4.67, 8.698, 22.83], [7.757, 4.176, 18.719], [6.5, 4.78, 21.095], [3.037, 0.673, 19.42], [3.424, 5.981, 17.16], [9.61, 10.077, 21.173], [10.165, 7.804, 20.375], [8.171, 7.445, 24.413], [2.89, 4.487, 21.215], [9.915, 3.485, 24.792], [9.833, 0.318, 19.359], [1.382, 2.096, 16.481], [1.166, 7.446, 24.415], [10.17, 5.374, 17.767], [9.916, 6.294, 24.843], [9.919, 10.107, 23.316], [9.919, 1.042, 24.843], [1.167, 5.974, 23.027], [4.728, 8.612, 20.742], [0.973, 1.263, 19.891], [6.908, 1.455, 17.438], [8.154, 8.454, 20.645], [2.919, 3.488, 24.793], [1.168, 2.192, 24.42], [8.093, 3.961, 16.126], [1.752, 1.519, 14.559], [1.548, 6.689, 19.257], [9.936, 1.851, 17.106], [4.625, 7.407, 19.028], [3.096, 7.774, 17.597], [3.79, 8.746, 16.316], [6.286, 6.142, 17.386], [6.628, 9.181, 16.134], [3.111, 7.256, 21.262], [1.662, 8.134, 20.703], [0.632, 9.226, 14.966], [2.278, 9.051, 19.047], [8.241, 2.676, 17.492], [9.964, 4.114, 21.075], [4.696, 1.939, 19.153], [6.01, 6.067, 19.264], [3.058, 2.001, 21.002], [0.811, 5.373, 14.0], [4.865, 4.64, 14.954]]}, "structure_after_r2SCAN": {"cell_angstrom": [10.5, 10.5, 30.0], "elements": "O Si Si O O Si Si O O Si O O Si O O O O O Si O O O O O O O O O Si O O Si O O O Si Si O O O Si O O O Si O O Si O O Si Si Si O Si O O O O Si O O Si Si Si O Si Si O O O O Hf Hf O Hf Hf O O O Hf Hf O O O O O O O O O O Hf O O O Hf Hf Hf O O O O O O Hf O Hf O O O O O O O O O Hf Hf Hf O O O Hf O O O Hf O O Hf Hf Hf O O Hf O O Hf O O Hf O Hf O O O O O Nb O O Cs O Nb Cs O Nb O O Nb O Cs Cs", "tags": "10001011111010010011000010101010111011110000100001011100011010100010011012111211221212221212222112122111222112121122222121111112121121222211112211111111111111111111", "positions_angstrom": [[10.305, 0.048, 9.971], [2.773, 7.508, 6.038], [5.548, 6.995, 6.842], [3.584, 1.217, 7.783], [2.555, 1.975, 9.959], [3.217, 6.475, 8.549], [10.387, 4.949, 10.52], [2.74, 2.749, 12.37], [4.088, 10.265, 10.0], [4.472, 9.901, 11.554], [8.253, 2.534, 9.155], [2.497, 7.604, 7.638], [2.279, 1.271, 12.956], [8.548, 8.969, 5.88], [0.393, 4.509, 6.617], [10.364, 8.88, 12.06], [6.854, 7.806, 7.354], [10.115, 5.268, 8.98], [3.855, 1.216, 9.346], [4.494, 8.313, 11.723], [9.142, 8.653, 8.451], [6.147, 5.694, 6.081], [2.276, 0.732, 5.651], [8.913, 0.657, 7.418], [1.288, 4.192, 10.747], [10.33, 0.14, 5.273], [0.806, 0.868, 12.309], [8.212, 4.478, 7.324], [10.194, 10.43, 11.606], [4.796, 1.503, 5.501], [9.157, 4.07, 11.113], [2.027, 4.667, 6.571], [3.1, 6.714, 10.107], [8.673, 0.198, 12.089], [5.194, 2.079, 9.71], [0.05, 9.358, 8.871], [5.305, 3.696, 9.513], [3.375, 0.148, 12.487], [5.966, -0.053, 11.936], [2.039, 7.631, 12.149], [6.69, 4.342, 6.782], [7.545, 0.778, 5.157], [4.416, 7.71, 5.886], [2.776, 3.269, 6.161], [7.3, 0.606, 11.334], [5.593, 3.934, 7.924], [2.401, 5.958, 5.603], [9.656, 5.201, 7.433], [9.346, 6.672, 6.822], [7.298, 2.216, 11.583], [8.824, 0.057, 5.886], [2.65, 3.334, 10.846], [0.705, 7.748, 11.272], [0.859, 8.235, 9.734], [1.202, 10.078, 5.978], [2.55, 5.073, 8.059], [4.798, 6.534, 8.203], [10.407, 6.336, 11.343], [3.926, 4.164, 10.23], [6.364, 1.635, 5.914], [6.61, 4.304, 10.268], [6.475, 1.238, 7.496], [7.862, 3.307, 10.537], [3.366, 1.736, 6.268], [7.773, 1.135, 8.48], [0.888, 9.844, 7.569], [3.504, 6.998, 11.682], [8.456, 7.984, 7.146], [6.737, 3.186, 5.669], [3.903, 5.789, 12.564], [7.417, 0.198, 9.751], [1.851, 8.677, 5.385], [5.75, 2.845, 20.379], [5.828, 1.722, 24.093], [2.492, 6.858, 16.61], [7.521, 0.305, 19.252], [2.51, 2.721, 20.419], [4.077, 0.573, 24.517], [9.012, 9.33, 18.839], [5.944, 9.522, 18.923], [4.074, 9.639, 22.99], [7.58, 9.638, 22.988], [2.762, 3.011, 18.385], [5.827, 2.975, 22.511], [7.542, 6.906, 20.469], [7.58, 8.265, 24.458], [11.078, 8.264, 24.469], [9.338, 8.227, 22.507], [3.679, 0.521, 17.154], [4.075, 5.826, 24.518], [7.554, 9.436, 20.895], [5.828, 0.25, 22.702], [11.075, 4.384, 22.994], [9.327, 5.503, 22.698], [7.578, 0.573, 24.516], [4.059, 9.342, 20.872], [9.4, 5.276, 16.875], [5.827, 6.972, 24.09], [2.893, 4.76, 17.438], [2.319, 8.226, 22.507], [9.33, 2.977, 22.51], [11.443, 8.967, 17.745], [2.976, 3.581, 15.826], [7.567, 1.74, 20.673], [2.326, 0.254, 22.701], [4.074, 4.386, 22.996], [5.826, 5.5, 22.704], [11.405, 7.011, 18.011], [9.374, 6.436, 18.728], [7.579, 3.014, 24.464], [5.941, 4.24, 18.905], [9.329, 0.253, 22.698], [9.596, 1.429, 19.197], [10.166, 6.87, 16.131], [2.326, 2.975, 22.514], [4.073, 8.266, 24.458], [7.577, 5.825, 24.517], [9.329, 1.72, 24.092], [7.577, 4.386, 22.993], [9.193, 3.04, 20.422], [5.828, 8.225, 22.507], [8.87, 3.725, 18.431], [7.651, 4.322, 20.78], [4.189, 0.195, 19.084], [4.647, 5.56, 16.866], [10.784, 9.613, 20.828], [11.317, 7.283, 20.141], [9.329, 6.972, 24.089], [4.014, 4.008, 20.858], [11.073, 3.012, 24.468], [10.951, -0.128, 19.0], [2.44, 1.819, 16.529], [2.324, 6.973, 24.091], [11.337, 4.9, 17.448], [11.074, 5.821, 24.519], [11.077, 9.634, 22.992], [11.077, 0.569, 24.519], [2.325, 5.501, 22.703], [5.891, 8.14, 20.421], [2.109, 0.811, 19.531], [8.001, 0.993, 17.147], [9.326, 8.002, 20.333], [4.077, 3.015, 24.469], [2.326, 1.719, 24.096], [9.292, 3.465, 15.827], [2.172, 1.294, 14.538], [2.688, 6.207, 19.006], [11.008, 1.318, 17.023], [5.786, 6.946, 18.718], [4.298, 7.363, 17.282], [4.968, 8.291, 15.963], [7.45, 5.684, 17.083], [7.831, 8.748, 15.904], [4.262, 6.785, 20.97], [2.818, 7.666, 20.415], [1.68, 8.911, 14.895], [3.447, 8.57, 18.726], [9.322, 2.216, 17.227], [11.111, 3.63, 20.745], [5.836, 1.476, 18.84], [7.166, 5.582, 18.952], [4.185, 1.53, 20.665], [1.323, 5.07, 14.018], [5.625, 4.393, 14.445]]}, "run_times": ["melt and quench of 2 cells with the learned potential PET-MAD, 64 runs (164 atoms): 2,175 to 7,073 s each on 4 vCPUs (AMD EPYC, Intel Xeon).", "r²SCAN relaxation, 127 runs (164 atoms): 113 to 1,420 s each on 16 vCPUs (AMD EPYC, Intel Xeon).", "HSE06 single point, 4 runs (164 atoms): 481 to 994 s each on 16 vCPUs (AMD EPYC, Intel Xeon)."]}